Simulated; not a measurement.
{"material": "amorphous SiO₂/largely crystalline HfO₂ with an oxide layer of 75% Ac and 25% Sr", "family": "dipole layers between amorphous silica and largely crystalline hafnia", "design": {"dopant": "Ac", "codopant": "Sr", "share": 25}, "added_cations_1e14_per_cm2": {"Ac": 5.44, "Sr": 1.81}, "method": "Learned potentials made this structure. NEP89 quenched the two films, and PET-MAD relaxed them, and then, with every mass set to 25 u, melted the middle of the stack at 5000 K, held it at 3200 K for 4.5 ps, cooled it to 1400 K in 9 ps and then to 100 K, and relaxed it. r²SCAN at 500 eV (PAW, Γ point, dipole correction) then relaxed it for up to 12 steps, towards 0.12 eV/Å. Atoms tagged 0 stayed where the potentials put them, and those tagged 2 moved as one body. The undoped stacks' and crystalline oxides' values were calculated beforehand in the DFT code, with the same PAW files. A threshold shift is the vacuum step of a blank, which is the same stack with a layer of HfO₂, less this stack's.", "check_against_measurements": "This method missed its check: for six elements, differences between mean shifts were 0.32 V off, where 0.25 was allowed and predicting no change gives 0.44. That supports a large change's direction, and not its size. The other quantities are unchecked. No measured shift was compared for Ac. Measured with Sr alone, in other stacks: the most negative of five caps of unknown dose (Kirsch et al., Applied Physics Letters, 2008), whose shifts were 0.25 to 0.6 V in size (Sivasubramani et al., VLSI Symposium 2007).", "limits": "There is no silicon channel, gate metal or fixed charge, and the layer was put at the interface by hand. The potentials have no explicit long-range electrostatics. PET-MAD's energies favour large dipoles more than r²SCAN's do, so it probably exaggerates differences between layers. The slab's free faces can set its gap. The melt's height is fixed by an assumed volume for each oxide, which the added thickness mostly repeats.", "note": "This is one small glass. Its step scatters from glass to glass by 0.6 to 1.2 V, depending on the layer, so only the mean of many is a prediction. A state's shares are as the DFT code divides it among the atoms, and another division would give other shares.", "zero_of_the_shifts": "The blank only adds HfO₂ to HfO₂, which should shift nothing, yet its vacuum step lies 0.26 ± 0.05 V from that of the stack with no layer, for an unknown cause. So the zero of these shifts is unsure by about that much, and those from the blank were mostly more negative than the measured ones.", "threshold_shift_of_all_cells_V": {"mean": -0.721, "standard_error": 0.079, "cells": 128, "mean_from_the_stack_with_no_layer": -0.456}, "r2SCAN": {"vacuum_step_hafnia_less_silica_eV": 0.705, "slab_gap_eV": 3.293, "highest_filled_state_shares": {"O": 0.96, "Si": 0.0, "Hf": 0.04, "Ac": 0.0, "Sr": 0.0}, "lowest_empty_state_shares": {"O": 0.68, "Si": 0.13, "Hf": 0.01, "Ac": 0.16, "Sr": 0.03}, "threshold_shift_V": -1.252, "largest_force_left_eV_per_angstrom": 0.085, "dopants": {"Ac": {"effective_coordination_number": 5.81, "oxygen_bond_angstrom": 2.537, "share_of_its_oxygens_on_Si": 0.45, "share_of_its_oxygens_on_Hf": 0.66}, "Sr": {"effective_coordination_number": 5.24, "oxygen_bond_angstrom": 2.525, "share_of_its_oxygens_on_Si": 0.45, "share_of_its_oxygens_on_Hf": 0.55}}, "Si_O_Si_bridges": 42, "oxygens_on_one_Si": 12, "O_O_bonds": 0}, "structure_from_the_learned_potentials": {"cell_angstrom": [10.5, 10.5, 29.0], "elements": "O O Si Si O O O O O Si O O O Si Si Si O O Si O Si O O Si O Si O Si O O O O O O O Si Si O Si O Si Si Si O O O Si Si O Si O O O O Si O O Si O O O O O O Si O O O O O Si O Hf O O O O Hf Hf Hf O O O O O Hf O Hf O Hf O O O O Hf Hf O O Hf O O O Hf Hf Hf O O O O Hf O O Hf O O Hf Hf O O O O O O O O Hf O Hf O O O O Hf O O O Hf Hf O Hf O O Hf O Ac Ac O O O O O O Sr O Sr Ac Ac O Ac O Ac O O", "tags": "0101110001010011111010110011101101100000001000010100000110111011010100112212122211112121211122221212111212221122211211221221111211121221222112121111111111111111111", "positions_angstrom": [[4.548, 9.423, 6.121], [9.835, 3.459, 9.226], [1.286, 8.733, 8.73], [0.737, 2.687, 9.507], [5.642, 10.394, 17.393], [3.305, 0.606, 10.17], [8.358, 1.677, 8.292], [8.595, 7.397, 7.585], [8.01, 4.345, 7.397], [4.345, 6.44, 10.104], [7.079, 8.586, 5.632], [0.883, 1.653, 10.795], [4.397, 6.359, 8.508], [4.321, 5.8, 7.012], [5.585, 8.429, 11.882], [5.452, 10.305, 15.786], [8.92, 8.718, 9.924], [8.667, 5.242, 12.761], [9.55, 6.052, 11.651], [0.946, 1.65, 8.274], [9.348, 7.388, 9.046], [2.76, 8.645, 8.043], [5.904, 1.223, 9.529], [4.446, 4.007, 11.887], [8.089, 6.135, 5.406], [7.242, 4.876, 6.052], [4.931, 9.821, 12.294], [4.338, 1.716, 9.606], [5.076, 7.368, 13.008], [6.336, 0.711, 5.15], [5.024, 7.864, 10.457], [2.745, 6.374, 10.54], [6.229, 2.314, 7.189], [5.043, 5.241, 10.959], [2.856, 4.36, 12.167], [0.662, 1.818, 6.663], [0.393, 9.435, 6.056], [3.767, 2.085, 8.123], [6.037, 2.273, 5.591], [2.039, 2.406, 6.087], [8.977, 3.139, 7.861], [6.831, 1.205, 8.19], [1.909, 0.3, 10.905], [0.237, 0.528, 5.757], [6.647, 10.227, 7.569], [4.456, 2.57, 5.451], [3.451, 2.866, 6.706], [8.757, 8.844, 11.555], [1.895, 8.942, 5.614], [1.944, 5.018, 10.996], [9.952, 2.892, 6.578], [6.951, 3.549, 5.08], [3.434, 4.455, 6.988], [9.718, 8.455, 5.462], [8.378, 7.651, 5.998], [4.437, 2.782, 10.806], [1.778, 3.911, 9.8], [3.227, 8.516, 6.469], [9.108, 10.234, 12.238], [0.524, 5.386, 11.649], [1.88, 0.009, 12.483], [3.613, 6.975, 6.141], [4.401, 9.054, 15.489], [7.219, 8.414, 11.967], [6.135, 9.835, 6.071], [8.984, 6.16, 10.109], [0.512, 7.299, 8.907], [9.654, 7.598, 12.204], [0.296, 9.447, 7.669], [5.799, 5.492, 6.446], [8.561, 4.067, 13.983], [1.315, 9.495, 10.15], [1.446, 0.297, 22.39], [5.281, 9.051, 21.911], [7.663, 9.121, 18.974], [0.078, 0.301, 23.863], [0.903, 5.031, 17.991], [9.283, 2.047, 23.491], [1.445, 7.297, 22.389], [9.283, 9.045, 23.493], [10.318, 9.366, 18.092], [0.632, 1.381, 15.588], [6.292, 0.452, 20.259], [6.621, 3.656, 20.274], [5.326, 7.3, 23.869], [7.616, 7.098, 18.359], [8.138, 0.297, 23.919], [4.975, 5.827, 19.75], [2.558, 2.047, 22.107], [10.382, 5.537, 19.743], [3.971, 2.372, 18.133], [5.524, 7.794, 17.921], [0.078, 7.3, 23.864], [8.137, 3.798, 23.918], [4.03, 9.046, 23.494], [6.694, 7.297, 22.395], [4.082, 3.99, 20.017], [0.03, 5.553, 21.906], [10.467, 2.088, 19.81], [7.806, 2.047, 22.107], [1.225, 7.268, 20.227], [9.277, 2.674, 17.569], [0.445, 3.189, 16.463], [1.445, 3.797, 22.39], [2.426, 8.851, 19.739], [8.137, 7.296, 23.92], [5.326, 0.299, 23.868], [7.807, 5.548, 22.106], [2.496, 8.556, 17.776], [5.323, 2.183, 19.689], [7.808, 9.046, 22.107], [5.326, 3.799, 23.87], [4.03, 5.546, 23.496], [8.946, 5.511, 18.121], [6.402, 5.337, 18.276], [4.031, 2.046, 23.496], [5.57, 9.138, 19.589], [9.202, 7.261, 19.78], [0.031, 9.051, 21.907], [5.28, 5.552, 21.912], [3.981, 7.631, 20.051], [0.078, 3.798, 23.862], [2.885, 3.798, 23.918], [6.576, 2.425, 17.963], [8.285, 2.619, 13.304], [7.846, 3.856, 18.62], [9.307, 3.771, 20.042], [6.695, 0.296, 22.396], [1.133, 0.069, 20.248], [1.264, 2.19, 18.25], [1.331, 3.861, 20.269], [2.886, 0.297, 23.918], [3.862, 7.257, 16.794], [0.03, 2.052, 21.905], [2.559, 9.047, 22.103], [9.046, 0.742, 19.676], [9.282, 5.547, 23.492], [6.694, 3.798, 22.395], [5.279, 2.052, 21.912], [2.599, 3.908, 18.594], [3.843, 10.296, 19.439], [2.885, 7.297, 23.917], [9.632, 9.278, 19.901], [2.558, 5.547, 22.105], [2.753, 0.568, 17.188], [2.986, 8.438, 13.539], [7.429, 4.623, 14.981], [6.877, 10.162, 15.024], [8.246, 7.676, 16.529], [3.64, 5.641, 18.058], [4.703, 1.181, 15.282], [5.157, 3.574, 13.236], [0.296, 7.309, 16.887], [2.454, 3.541, 16.363], [6.213, 1.242, 13.014], [4.982, 3.683, 15.933], [10.4, 1.42, 13.32], [4.994, 6.102, 15.591], [8.142, 0.343, 17.339], [2.292, 7.314, 15.406], [6.922, 7.026, 14.672], [6.492, 7.22, 20.275], [10.031, 3.884, 14.722]]}, "structure_after_r2SCAN": {"cell_angstrom": [10.5, 10.5, 29.0], "elements": "O O Si Si O O O O O Si O O O Si Si Si O O Si O Si O O Si O Si O Si O O O O O O O Si Si O Si O Si Si Si O O O Si Si O Si O O O O Si O O Si O O O O O O Si O O O O O Si O Hf O O O O Hf Hf Hf O O O O O Hf O Hf O Hf O O O O Hf Hf O O Hf O O O Hf Hf Hf O O O O Hf O O Hf O O Hf Hf O O O O O O O O Hf O Hf O O O O Hf O O O Hf Hf O Hf O O Hf O Ac Ac O O O O O O Sr O Sr Ac Ac O Ac O Ac O O", "tags": "0101110001010011111010110011101101100000001000010100000110111011010100112212122211112121211122221212111212221122211211221221111211121221222112121111111111111111111", "positions_angstrom": [[4.548, 9.423, 6.121], [9.84, 3.484, 9.201], [1.286, 8.733, 8.73], [0.765, 2.747, 9.472], [5.603, 10.488, 17.203], [3.281, 0.647, 10.138], [8.358, 1.677, 8.292], [8.595, 7.397, 7.585], [8.01, 4.345, 7.397], [4.359, 6.538, 10.091], [7.079, 8.586, 5.632], [0.921, 1.738, 10.752], [4.397, 6.359, 8.508], [4.321, 5.8, 7.012], [5.593, 8.599, 11.695], [5.362, 10.406, 15.604], [8.958, 8.802, 9.83], [8.59, 5.357, 12.651], [9.514, 6.142, 11.594], [0.946, 1.65, 8.274], [9.346, 7.428, 9.036], [2.76, 8.645, 8.043], [5.9, 1.229, 9.514], [4.426, 4.087, 11.811], [8.089, 6.135, 5.406], [7.242, 4.876, 6.052], [4.946, 9.996, 12.042], [4.339, 1.729, 9.609], [5.058, 7.518, 12.772], [6.336, 0.711, 5.15], [5.061, 7.973, 10.273], [2.745, 6.487, 10.513], [6.229, 2.314, 7.189], [5.041, 5.332, 10.925], [2.827, 4.425, 12.064], [0.662, 1.818, 6.663], [0.393, 9.435, 6.056], [3.767, 2.085, 8.123], [6.037, 2.273, 5.591], [2.039, 2.406, 6.087], [8.977, 3.139, 7.861], [6.831, 1.205, 8.19], [1.894, 0.353, 10.891], [0.237, 0.528, 5.757], [6.647, 10.227, 7.569], [4.456, 2.57, 5.451], [3.451, 2.866, 6.706], [8.772, 8.954, 11.462], [1.895, 8.942, 5.614], [1.927, 5.116, 10.913], [9.952, 2.892, 6.578], [6.951, 3.549, 5.08], [3.434, 4.455, 6.988], [9.718, 8.455, 5.462], [8.378, 7.651, 5.998], [4.434, 2.869, 10.717], [1.771, 4.011, 9.699], [3.227, 8.516, 6.469], [9.137, 10.347, 12.104], [0.492, 5.463, 11.547], [1.86, 0.091, 12.459], [3.613, 6.975, 6.141], [4.256, 9.209, 15.292], [7.228, 8.533, 11.806], [6.135, 9.835, 6.071], [8.925, 6.215, 10.059], [0.512, 7.299, 8.907], [9.656, 7.695, 12.11], [0.296, 9.447, 7.669], [5.799, 5.492, 6.446], [8.464, 4.209, 13.899], [1.318, 9.534, 10.125], [1.353, 0.49, 22.093], [5.188, 9.244, 21.614], [7.603, 9.285, 18.71], [-0.015, 0.494, 23.566], [0.811, 5.138, 17.69], [9.19, 2.24, 23.194], [1.353, 7.49, 22.092], [9.19, 9.238, 23.196], [10.222, 9.569, 17.816], [0.48, 1.543, 15.457], [6.222, 0.63, 19.971], [6.536, 3.829, 19.992], [5.233, 7.493, 23.572], [7.553, 7.261, 18.108], [8.045, 0.49, 23.622], [4.898, 6.007, 19.466], [2.465, 2.24, 21.81], [10.298, 5.707, 19.469], [3.905, 2.534, 17.877], [5.478, 7.914, 17.602], [-0.014, 7.493, 23.567], [8.045, 3.991, 23.62], [3.938, 9.239, 23.197], [6.602, 7.49, 22.098], [4.013, 4.164, 19.767], [-0.062, 5.746, 21.609], [10.338, 2.27, 19.512], [7.713, 2.24, 21.81], [1.133, 7.473, 19.918], [9.267, 2.81, 17.469], [0.389, 3.433, 16.315], [1.353, 3.99, 22.093], [2.361, 9.065, 19.459], [8.044, 7.489, 23.623], [5.234, 0.492, 23.571], [7.714, 5.741, 21.809], [2.397, 8.766, 17.496], [5.254, 2.331, 19.4], [7.716, 9.24, 21.81], [5.234, 3.992, 23.572], [3.937, 5.74, 23.198], [8.878, 5.67, 17.854], [6.323, 5.495, 18.002], [3.938, 2.239, 23.199], [5.499, 9.341, 19.239], [9.116, 7.42, 19.521], [-0.061, 9.244, 21.61], [5.187, 5.745, 21.615], [3.909, 7.822, 19.713], [-0.015, 3.992, 23.565], [2.793, 3.991, 23.62], [6.525, 2.59, 17.682], [8.191, 2.748, 13.25], [7.767, 4.026, 18.374], [9.208, 3.978, 19.819], [6.602, 0.489, 22.099], [1.048, 0.255, 19.96], [1.224, 2.365, 18.035], [1.242, 4.064, 19.992], [2.793, 0.49, 23.621], [3.754, 7.415, 16.569], [-0.062, 2.245, 21.608], [2.466, 9.24, 21.806], [8.952, 0.887, 19.464], [9.189, 5.74, 23.195], [6.602, 3.991, 22.098], [5.187, 2.246, 21.614], [2.549, 4.046, 18.367], [3.767, 10.497, 19.164], [2.792, 7.49, 23.62], [9.563, 9.44, 19.636], [2.465, 5.74, 21.808], [2.622, 0.767, 16.843], [2.914, 8.415, 13.334], [7.347, 4.78, 14.886], [6.764, 10.19, 14.813], [8.231, 7.882, 16.316], [3.552, 5.781, 17.791], [4.666, 1.304, 15.094], [5.129, 3.643, 13.142], [0.214, 7.495, 16.669], [2.383, 3.642, 16.109], [6.147, 1.358, 12.952], [4.927, 3.893, 15.772], [10.36, 1.616, 13.221], [4.827, 6.312, 15.293], [8.136, 0.486, 17.08], [2.147, 7.41, 15.2], [6.848, 7.252, 14.509], [6.404, 7.401, 19.979], [9.961, 4.073, 14.57]]}, "run_times": ["melt and quench of 2 cells with the learned potential PET-MAD, 64 runs (163 atoms): 2,123 to 6,211 s each on 4 vCPUs (AMD EPYC, Intel Xeon).", "r²SCAN relaxation, 128 runs (163 atoms): 343 to 2,501 s each on 16 vCPUs (AMD EPYC, Intel Xeon).", "HSE06 single point, 4 runs (163 atoms): 776 to 2,224 s each on 16 vCPUs (AMD EPYC, Intel Xeon)."]}